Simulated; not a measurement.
{"formula": "V4Mo4Cr", "space_group": "I4/mmm", "property": "plasma frequency and Fermi velocity", "method": {"name": "r²SCAN", "program": "The DFT code and BoltzTraP2 26.3.1", "known_error": "In our tests on 28 metals, its plasma frequencies missed the measured ones by 13% in the median and were mostly too high, most of all in the magnets Fe and FeSn, at 1.7 and 2.6 times the measured."}, "notes": ["BoltzTraP2 interpolated the bands from 1011 irreducible k-points. The sums over the Fermi surface are at 300 K, without spin–orbit coupling. The plasma frequency is Drude's, unscreened. All electrons are taken to have one mean free path λ, which isn't calculated. Correlations that make electrons heavier are left out.", "These are the figures of the magnetic order that is given, and can change much with that order.", "The remaining notes are on the crystal's structure and ground state.", "r²SCAN puts the magnetic metals Cr, Fe and Co too low in energy beside many of their compounds, so one that has been made can seem unstable, most of all where that element is among its competing phases.", "r²SCAN can give a metal moments that are too large, or that the real one lacks, and can choose the wrong order."], "caution": "The crystal's structure or ground state is in some doubt; see the notes after the results.", "structure": {"cell": {"a": 9.123, "c": 3.055}, "sites": [["V", "8h", 0.3368, 0.3368, 0], ["Mo", "8i", 0.3279, 0, 0], ["Cr", "2a", 0, 0, 0]], "relaxed_in": "r²SCAN", "starting_structure": "a calculated one from the Alexandria database"}, "values": {"plasma_frequency_eV": 6.01, "rms_fermi_velocity_1e5_m_per_s": 5.45, "resistivity_times_mean_free_path_1e-16_ohm_m2": 7.97, "lowest_plasma_frequency_eV": 5.48, "highest_plasma_frequency_eV": 6.95, "resistivity_times_mean_free_path_along_best_axis_1e-16_ohm_m2": 6.26, "resistivity_times_mean_free_path_along_worst_axis_1e-16_ohm_m2": 9.24, "spin_polarisation_of_current_percent": 3}, "ground_state": {"method": "r²SCAN", "program": "dft", "energy_above_hull_meV_per_atom": 46, "magnetic_order": "ferrimagnetic", "kind_of_order_is_decided_in_this_method": false}, "notes_on_the_results": {"notes": ["The plasma frequency is 5.48 eV in the ab plane and 6.95 along c, with a root mean square of 6.01.", "The resistivity times λ is 9.24 × 10⁻¹⁶ Ω m² in the ab plane and 6.26 along c, with a harmonic mean of 7.97.", "The mean plasma frequency is 4.31 eV for the spin of the positive moments and 4.19 eV for the spin of the negative moments, which add in squares. In these sums the two spins have 0.36 and 0.30 states per eV and atom, with root-mean-square velocities of 5.26 and 5.66 × 10⁵ m/s. With one relaxation time, the current's spin polarisation is 3%, in favour of the spin of the positive moments.", "The remaining notes are on the crystal's structure and ground state.", "The magnetic order is undecided, since the lowest states are too close to rank with confidence."]}, "run_times": {"this_property": ["r²SCAN single point with band energies, 8 runs (9 atoms, 1,280 k-points, spin-polarised): from 15 s (bands at 165 k-points) to 34 s (bands at 505 k-points) on 16 vCPUs (AMD EPYC), summing to 3.6 min.", "BoltzTraP2, band interpolation and Boltzmann transport, 4 runs (9 atoms): from 14 s (21 bands, 78 irreducible k-points) to 21 s (22 bands, 1,011 irreducible k-points) on 4 vCPUs (AMD EPYC), summing to 64 s.", "Together these used 63 vCPU-minutes."]}}